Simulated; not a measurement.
{"formula": "TiVO4", "space_group": "C2", "property": "orbital make-up of the electronic states", "method": {"name": "r²SCAN+U (U = 1.4 eV on Ti and 1 eV on V), with Löwdin's projections of the states", "program": "our DFT code", "known_error": "In our tests on eleven compounds of Cr to Ni, VASP's U, which acts on other orbitals than our DFT code's, gave the d states 1 to 9 points more of the valence edge, in one made the lowest empty state another band's, and moved the d states' centre up by up to 0.4 eV and the anion's p down by up to 0.6 in the five where those were compared, while another choice of orbitals often changes a share by 10 to 60% of itself."}, "notes": ["Our DFT code projects the states on free atoms' orbitals, made orthogonal by Löwdin's method, and our own script averages over energy, so counts and shares are approximate.", "A shell's centre is the mean energy of the middle 80% of its filled states, over all its element's atoms, and its marks are the means around their 10% and 90% points. Its count includes its share of the bonds, so a formally empty shell has one too.", "What a shell has below the lowest energy that is counted, as in the 2s bands of N, O and F, is left out, so its count can be short.", "Energies are from the valence-band top, and states are counted down to −12 eV. A shell may have gaps between its marks, so its centre is a mean and needn't be a level. Weight in a distant band can pull a mark far out, and the centre too.", "The U lowers the filled states of the shell that it acts on and raises the empty ones, so these figures depend on its size.", "The shares of the highest filled and the lowest empty state are means over any states that are degenerate with them. Those within 0.3 eV can differ, since a flatter band nearby can outweigh that state.", "The rest of the states lies in shells that aren't named, such as most elements' outer s, or in no orbital, as between the atoms. Most metals' empty p shells aren't projected on, so their neighbours' counts and shares take in part of that weight.", "The remaining notes are on the crystal's structure and ground state.", "r²SCAN+U can choose the wrong magnetic order, or give one to a crystal that really has none.", "A U can give moments to a compound with one d electron that really has none, as it does the metal SrVO₃, and VO₂, whose ions really pair.", "With a U, an order of the d orbitals can distort a crystal far more than it really does."], "caution": "The crystal's structure or ground state is in some doubt; see the notes after the results.", "structure": {"cell": {"a": 19.88, "b": 5.304, "c": 5.309, "beta": 105.24}, "sites": [["Ti", "2a", 0, 0, 0], ["Ti", "2b", 0, 0.4796, 0.5], ["Ti", "4c", 0.2475, 0.9803, 0.7579], ["V", "4c", 0.1223, 0.7287, 0.8914], ["V", "4c", 0.1274, 0.2326, 0.3908], ["O", "4c", 0.0189, 0.2368, 0.2711], ["O", "4c", 0.025, 0.7366, 0.7749], ["O", "4c", 0.1044, 0.9925, 0.1141], ["O", "4c", 0.1055, 0.4795, 0.5921], ["O", "4c", 0.1436, 0.4891, 0.1314], ["O", "4c", 0.1459, 0.9757, 0.6539], ["O", "4c", 0.225, 0.2316, 0.47], ["O", "4c", 0.2305, 0.7376, 0.9892]], "relaxed_in": "r²SCAN+U (U = 1.4 eV on Ti and 1 eV on V)", "starting_structure": "a calculated one from the Materials Project"}, "values": {"filled_shells": {"Ti 3d": {"electrons_per_atom": 1.9, "centre_eV": -4.79, "lower_mark_eV": -6.2, "upper_mark_eV": -2.8}, "V 3d": {"electrons_per_atom": 2.9, "centre_eV": -3.8, "lower_mark_eV": -6.1, "upper_mark_eV": -0.4}, "O 2p": {"electrons_per_atom": 4.9, "centre_eV": -3.99, "lower_mark_eV": -6.0, "upper_mark_eV": -2.1}}, "shares_within_0.3_eV_of_the_valence_band_top_percent": {"V 3d": 69, "O 2p": 26, "Ti 3d": 4, "the rest": 2}, "shares_within_0.3_eV_of_the_conduction_band_bottom_percent": {"V 3d": 79, "O 2p": 16, "Ti 3d": 4, "the rest": 1}, "shares_of_the_highest_filled_state_percent": {"V 3d": 64, "O 2p": 32, "Ti 3d": 3, "the rest": 2}, "shares_of_the_lowest_empty_state_percent": {"V 3d": 82, "O 2p": 12, "Ti 3d": 5, "the rest": 1}, "other_spins_edge_below_the_valence_band_top_eV": 1.56, "other_spins_edge_above_the_conduction_band_bottom_eV": 0.59, "top_and_bottom_have_opposite_spins": false}, "ground_state": {"method": "r²SCAN+U", "program": "our DFT code", "energy_above_hull_meV_per_atom": 27, "magnetic_order": "ferromagnetic", "kind_of_order_is_decided_in_this_method": false}, "notes_on_the_results": {"notes": ["The remaining notes are on the crystal's structure and ground state.", "The crystal's relaxation began in space group I-42d with 24 atoms in the primitive cell, and didn't keep that symmetry.", "Another structure of this formula, one from Alexandria in space group C2/m, lies 22 meV per atom below the crystal.", "The magnetic order is undecided, since the lowest states are too close to rank with confidence.", "The gap depends on the order: in r²SCAN+U and on the same k-points, another state, with opposed spins and no net moment, has a gap that is 0.11 eV wider.", "The electrons with a U may settle in several states, and this is the lowest that a search found in this cell."]}, "run_times": {"this_property": ["Our DFT code, r²SCAN+U single point with density of states (24 atoms, 6×6×6 k-mesh, 11×11×11 k-mesh for the density of states, spin-polarised): 28 min on 16 vCPUs (Intel Xeon)."]}}